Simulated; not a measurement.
{"formula": "Na4Al3Ge3O12I", "space_group": "P-43n", "property": "phonon spectrum", "method": {"name": "harmonic phonons by finite displacements in r²SCAN", "program": "The DFT code for the forces and phonopy 4.13 for the interpolation, with our own scripts for the force constants and sums", "known_error": "In our tests of r²SCAN on insulators without moments, the highest optical frequency at Γ, without any longitudinal shift, was typically 1.3% from the measured one (91 crystals) and the entropy at 298 K 1.2% (62), with nine in ten within about 6 and 4%, but one soft polar mode was 30% too low."}, "notes": ["The force constants are from frozen waves at 4 distinct wavevectors, on a superlattice that is at least 18 Å across.", "The LO–TO splitting is from Born charges and ε∞ found by perturbation theory with r²SCAN.", "The sums over the modes are given whether or not the crystal survives to each temperature, and leave out anharmonicity and thermal expansion.", "An instability between the calculated wavevectors could be missed, as could a weak one to a uniform strain.", "The Debye temperature is that of a Debye spectrum with the same mean frequency, and can lie far from the usual one, which rests on the sound waves.", "The dispersion's lines are in the reciprocal axes of the conventional cell, and run from Γ up to the wave that doubles the primitive cell. A point with * is interpolated, which is least sure for the lowest branches, and can make a real mode imaginary. At ζ = 0 the longitudinal modes have their shift for that direction. Only the lowest and the highest modes are listed, and … stands for the rest.", "The values leave out spin–orbit coupling.", "The remaining notes are on the crystal's structure and ground state.", "The gap in r²SCAN is typically 20 to 30% too narrow, by our tests.", "With spin–orbit coupling a gap in r²SCAN is usually too narrow, so it needn't be nearer the real one than the gap without."], "caution": "The crystal's structure or ground state is in some doubt; see the notes after the results.", "structure": {"cell": {"a": 9.174}, "sites": [["Na", "8e", 0.193, 0.193, 0.193], ["Al", "6c", 0.25, 0.5, 0], ["Ge", "6d", 0.25, 0, 0.5], ["O", "24i", 0.0641, 0.3542, 0.6464], ["I", "2a", 0, 0, 0]], "relaxed_in": "r²SCAN", "starting_structure": "a measured one from the Crystallography Open Database"}, "values": {"has_imaginary_modes": false, "highest_frequency_cm-1": 965, "optical_frequencies_at_gamma_cm-1": [39, 39, 39, 53, 53, 53, 79, 79, 79, 98, 98, 98, 103, 103, 103, 105, 105, 105, 125, 125, 144, 144, 144, 144, 144, 144, 148, 151, 160, 160, 160, 173, 173, 173, 175, 175, 175, 183, 185, 185, 197, 197, 197, 209, 209, 209, 218, 218, 218, 225, 225, 226, 226, 226, 237, 248, 248, 248, 249, 249, 263, 263, 263, 289, 289, 289, 311, 311, 311, 313, 323, 323, 344, 344, 344, 347, 347, 347, 355, 355, 355, 379, 379, 379, 423, 423, 442, 447, 459, 459, 478, 478, 478, 529, 529, 562, 562, 562, 570, 570, 570, 583, 601, 601, 601, 625, 625, 625, 625, 625, 625, 833, 854, 854, 854, 856, 856, 856, 872, 872, 872, 872, 872, 872, 916, 916, 918, 928, 928, 928, 948, 948, 965, 965, 965], "frequencies_at_zone_boundary_cm-1": {"M": [30, 31, 44, 44, 44, 45, 54, 54, 69, 69, 73, 76, 86, 89, 89, 92, 112, 112, 124, 124, 125, 128, 133, 135, 135, 142, 143, 143, 151, 151, 152, 157, 161, 161, 163, 165, 170, 171, 172, 172, 181, 181, 182, 183, 191, 191, 191, 209, 209, 215, 220, 220, 222, 222, 225, 237, 239, 240, 240, 249, 260, 268, 268, 270, 272, 274, 285, 287, 288, 294, 294, 313, 318, 323, 323, 326, 333, 338, 338, 357, 357, 359, 362, 362, 377, 403, 421, 421, 428, 432, 449, 455, 462, 462, 472, 484, 525, 549, 551, 551, 557, 578, 580, 580, 585, 585, 597, 604, 609, 609, 631, 631, 647, 647, 844, 844, 848, 848, 855, 855, 871, 871, 872, 872, 873, 873, 913, 919, 924, 924, 924, 928, 940, 946, 960, 960, 960, 964], "X": [40, 40, 40, 40, 43, 43, 67, 67, 70, 70, 90, 90, 90, 90, 91, 91, 92, 92, 103, 103, 122, 122, 124, 124, 129, 129, 155, 155, 157, 157, 158, 158, 168, 168, 171, 171, 173, 173, 176, 176, 178, 178, 187, 187, 191, 191, 197, 197, 211, 211, 219, 219, 224, 224, 226, 226, 238, 238, 252, 252, 256, 256, 267, 267, 277, 277, 283, 283, 293, 293, 294, 294, 326, 326, 335, 335, 343, 343, 350, 350, 355, 355, 359, 359, 378, 378, 410, 410, 438, 438, 450, 450, 464, 464, 482, 482, 536, 536, 557, 557, 561, 561, 573, 573, 596, 596, 598, 598, 626, 626, 628, 628, 632, 632, 841, 841, 855, 855, 855, 855, 872, 872, 872, 872, 872, 872, 914, 914, 923, 923, 928, 928, 941, 941, 959, 959, 964, 964], "R": [41, 41, 41, 41, 41, 41, 63, 63, 63, 63, 89, 89, 89, 89, 89, 89, 124, 124, 124, 124, 124, 124, 126, 126, 126, 126, 137, 137, 158, 158, 158, 158, 158, 158, 165, 165, 170, 170, 170, 170, 170, 170, 192, 192, 192, 192, 192, 192, 215, 215, 220, 220, 220, 220, 241, 241, 241, 241, 241, 241, 267, 267, 267, 267, 267, 267, 299, 299, 299, 299, 299, 299, 326, 326, 326, 326, 326, 326, 327, 327, 360, 360, 360, 360, 419, 419, 419, 419, 419, 419, 461, 461, 461, 461, 461, 461, 550, 550, 550, 550, 550, 550, 594, 594, 594, 594, 594, 594, 610, 610, 610, 610, 663, 663, 848, 848, 848, 848, 848, 848, 870, 870, 873, 873, 873, 873, 922, 922, 922, 922, 922, 922, 955, 955, 955, 955, 955, 955]}, "dispersion_cm-1": {"(ζ, 0, 0)": {"ζ = 0": [0, 0, 0, 39, 39, 39, 53, 53, 55, 79, 79, 79, 98, 98, 102, 103, 103, 103, 105, 105, 107, 125, 125, 144, 144, 144, 144, 144, 145, 148, "…", 918, 928, 928, 928, 935, 948, 948, 965, 965, 965], "ζ = 1/4*": [28, 28, 39, 40, 40, 43, 54, 54, 55, 83, 83, 83, 92, 92, 98, 99, 99, 103, 105, 107, 107, 117, 124, "…", 937, 946, 952, 963, 965, 965], "ζ = 1/2": [40, 40, 40, 40, 43, 43, 67, 67, 70, 70, 90, 90, 90, 90, 91, 91, 92, 92, 103, 103, 122, 122, 124, 124, 129, 129, 155, 155, 157, 157, "…", 923, 923, 928, 928, 941, 941, 959, 959, 964, 964]}, "(ζ, ζ, 0)": {"ζ = 0": [0, 0, 0, 39, 39, 39, 53, 53, 55, 79, 79, 79, 98, 98, 102, 103, 103, 103, 105, 105, 107, 125, 125, 144, 144, 144, 144, 144, 145, 148, "…", 918, 928, 928, 928, 935, 948, 948, 965, 965, 965], "ζ = 1/4*": [29, 34, 35, 41, 43, 45, 53, 57, 74, 77, 82, 83, 84, 87, 95, "…", 947, 951, 962, 964, 964], "ζ = 1/2": [30, 31, 44, 44, 44, 45, 54, 54, 69, 69, 73, 76, 86, 89, 89, 92, 112, 112, 124, 124, 125, "…", 940, 946, 960, 960, 960, 964]}, "(ζ, ζ, ζ)": {"ζ = 0": [0, 0, 0, 39, 39, 39, 53, 53, 55, 79, 79, 79, 98, 98, 102, 103, 103, 103, 105, 105, 107, 125, 125, 144, 144, 144, 144, 144, 145, 148, "…", 918, 928, 928, 928, 935, 948, 948, 965, 965, 965], "ζ = 1/4*": [36, 36, 37, 37, 42, 45, 55, 55, 75, 75, 80, 80, 87, 91, 91, 93, 100, 110, 110, 115, 118, 124, 124, "…", 928, 941, 949, 949, 962, 962, 965], "ζ = 1/2": [41, 41, 41, 41, 41, 41, 63, 63, 63, 63, 89, 89, 89, 89, 89, 89, 124, 124, 124, 124, 124, 124, 126, 126, 126, 126, 137, 137, 158, 158, 158, 158, 158, 158, 165, 165, 170, 170, 170, 170, 170, 170, 192, 192, 192, 192, 192, 192, 215, 215, 220, 220, 220, 220, 241, 241, 241, 241, 241, 241, 267, 267, 267, 267, 267, 267, 299, 299, 299, 299, 299, 299, "…", 848, 848, 848, 848, 848, 848, 870, 870, 873, 873, 873, 873, 922, 922, 922, 922, 922, 922, 955, 955, 955, 955, 955, 955]}}, "density_of_states": {"bin_width_cm-1": 50, "percent_of_modes": [4, 8, 8, 14, 9, 8, 6, 5, 4, 4, 2, 6, 5, 0, 0, 0, 2, 7, 6, 3]}, "mean_frequency_cm-1": 389, "mean_frequency_by_element_cm-1": {"Na": 181, "Al": 488, "Ge": 307, "O": 482, "I": 54}, "debye_temperature_of_the_mean_frequency_K": 746, "widest_gap_cm-1": 170, "branch_groups": [{"branches": 6, "range_cm-1": [0, 46], "kinetic_energy_percent": {"I": 77, "Na": 10}}, {"branches": 78, "range_cm-1": [52, 364], "kinetic_energy_percent": {"O": 44, "Na": 30, "Ge": 16}}, {"branches": 12, "range_cm-1": [377, 484], "kinetic_energy_percent": {"O": 75, "Al": 14}}, {"branches": 18, "range_cm-1": [525, 663], "kinetic_energy_percent": {"O": 43, "Al": 42, "Ge": 15}}, {"branches": 6, "range_cm-1": [833, 856], "kinetic_energy_percent": {"O": 82, "Al": 12}}, {"branches": 6, "range_cm-1": [870, 873], "kinetic_energy_percent": {"O": 83, "Al": 12}}, {"branches": 6, "range_cm-1": [913, 928], "kinetic_energy_percent": {"O": 92}}, {"branches": 6, "range_cm-1": [935, 965], "kinetic_energy_percent": {"O": 83, "Al": 16}}], "zero_point_energy_meV_per_atom": 72.3, "vibrational_free_energy_meV_per_atom": {"50 K": 72, "100 K": 70, "200 K": 59, "298 K": 40, "600 K": -51, "1000 K": -225}, "vibrational_entropy_J_per_K_mol_atoms": {"50 K": 2.2, "100 K": 6.5, "200 K": 14.6, "298 K": 21.2, "600 K": 35.7, "1000 K": 47.6}, "isochoric_heat_capacity_J_per_K_mol_atoms": {"50 K": 3.8, "100 K": 8.7, "200 K": 14.8, "298 K": 18.3, "600 K": 22.6, "1000 K": 24.0}, "isochoric_specific_heat_at_298_K_J_per_g_K": 0.592, "mean_on_site_force_constant_N_per_m": {"Na": 50, "Al": 466, "Ge": 637, "O": 302, "I": 30}, "rms_displacement_along_one_axis_at_298_K_Å": {"Na": 0.139, "Al": 0.084, "Ge": 0.082, "O": 0.111, "I": 0.176}, "rms_displacement_along_one_axis_at_0_K_Å": {"Na": 0.07, "Al": 0.045, "Ge": 0.037, "O": 0.062, "I": 0.055}}, "ground_state": {"method": "r²SCAN", "program": "dft", "energy_above_hull_meV_per_atom": 0, "magnetic_order": "none"}, "notes_on_the_results": {"notes": ["The optical frequencies at Γ are without the shift of the longitudinal modes, which takes none above the highest.", "The zone's boundary is listed only where a wave doubles the cell. The softest mode there has 71% of its kinetic energy on I and 13% on Na. I moves furthest.", "The remaining notes are on the crystal's structure and ground state.", "The ground state's band edges weren't searched for again with spin–orbit coupling, so its gap with that may be too wide."]}, "run_times": {"this_property": ["r²SCAN single point (46 atoms, 16 k-points): 33 s on 4 vCPUs (AMD EPYC).", "r²SCAN single point, 56 runs: from 9 s (46 atoms, 16 k-points) to 45 s (92 atoms, 2×2×2 k-mesh) on 16 vCPUs, summing to 24 min.", "r²SCAN DFPT permittivity and Born charges with their ground state (46 atoms, 3×3×3 k-mesh, further k-points of its own for the field's response): 27 s on 16 vCPUs (AMD EPYC).", "phonopy, phonon spectrum and thermal properties from given force constants (46 atoms): 5 s on 4 vCPUs (AMD EPYC).", "phonopy, phonon density of states from given force constants (46 atoms): 2 s on 4 vCPUs (AMD EPYC).", "phonopy, phonon dispersion from given force constants (46 atoms): 2 s on 4 vCPUs (AMD EPYC).", "Together these used 6.4 vCPU-hours."]}}